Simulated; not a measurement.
{"formula": "La3Ge2Si4", "space_group": "C2/m", "property": "relaxed structure and formation energy", "method": {"name": "r²SCAN", "program": "dft", "known_error": "On alloys and other crystals with few anions or none in our tests, it missed measured formation enthalpies by 0.05 eV per atom and volumes by 1.5% on average. Its competing phases and elements may have used any of our builds. Put on one zero, their energies agreed within 0.13 meV per atom in nine of ten, but about one magnetic run in fifty ended in another state."}, "notes": ["A learned potential took the relaxation's first steps, and DFT finished it. No distortion of lower symmetry was looked for, except any that an order of spins or orbitals brings, so the crystal may be unstable against one.", "The hull is built from a list of measured and predicted phases of these elements, in the same method. Most of those were relaxed by a learned potential and then loosely by DFT, which in a few left the potential's cell as it was.", "The states at the Fermi level are averaged over about 0.1 eV.", "A label such as La1 counts that element's sites, in the structure's order.", "The formation energy is relative to double hcp La, diamond Ge and diamond Si.", "Our list of phases has no other structure of this formula, so none was compared."], "structure": {"cell": {"a": 11.69, "b": 4.048, "c": 8.749, "beta": 100.77}, "sites": [["La", "2a", 0, 0, 0], ["La", "4i", 0.3346, 0, 0.3315], ["Ge", "4i", 0.3812, 0, 0.7177], ["Si", "4i", 0.0453, 0, 0.3895], ["Si", "4i", 0.284, 0, 0.9544]], "relaxed_in": "r²SCAN", "before_relaxation": {"source": "a calculated one from the Alexandria database", "space_group": "C2/m", "cell": {"a": 11.531, "b": 4.141, "c": 8.667, "beta": 100.78}, "sites": [["La", "2a", 0, 0, 0], ["La", "4i", 0.335, 0, 0.3316], ["Ge", "4i", 0.3797, 0, 0.716], ["Si", "4i", 0.0444, 0, 0.3868], ["Si", "4i", 0.2844, 0, 0.9568]]}}, "values": {"formation_energy_eV_per_atom": -0.669, "energy_above_hull_meV_per_atom": 58, "cohesive_energy_eV_per_atom": 4.92, "band_gap_eV": 0.0, "states_at_fermi_level_per_eV_per_atom": 0.55, "unenhanced_sommerfeld_coefficient_mJ_per_K2_per_mol_of_atoms": 1.28, "density_g_per_cm3": 5.51, "volume_Å3_per_atom": 22.59, "magnetic_order": "none", "dimensions_of_bonding": 3, "is_polar": false, "nearest_neighbours_Å": {"Si–Si": 2.37, "Ge–Si": 2.45, "La–Si": 3.15}, "neighbours": {"La1": "8 Si (4 at 3.20, 2 at 3.35 and 2 at 3.42 Å) and 4 Ge at 3.29 Å", "La2": "8 Si at 3.15 to 3.51 Å and 4 Ge (2 at 3.20, 1 at 3.32 and 1 at 3.43 Å)", "Ge": "3 Si (2 at 2.45 and 1 at 2.54 Å) and 6 La at 3.20 to 3.43 Å", "Si1": "1 Si at 2.37 Å, 2 Ge at 2.45 Å and 6 La at 3.15 to 3.51 Å", "Si2": "2 Si at 2.37 Å, 1 Ge at 2.54 Å and 6 La at 3.20 to 3.42 Å"}, "lowest_mixture_of_other_formulas": [{"formula": "LaSi2", "space_group": "I4_1/amd", "share_of_atoms": 0.6, "formation_energy_eV_per_atom": -0.705, "structure_is_from": "the Materials Project"}, {"formula": "La3Ge5", "space_group": "Fdd2", "share_of_atoms": 0.356, "formation_energy_eV_per_atom": -0.855, "structure_is_from": "the Materials Project"}, {"formula": "Si", "share_of_atoms": 0.044}], "energy_above_that_mixture_meV_per_atom": 58}, "notes_on_the_results": {"notes": ["The relaxed crystal is itself among the listed phases, one from Alexandria.", "No lower state came from starting with parallel or opposed spins."]}, "run_times": {"relaxation_and_ground_state": ["The learned potential PET-MAD, first guess at the structure, which DFT may not use (9 atoms): 16 s on 4 vCPUs (AMD EPYC).", "r²SCAN single point, 5 runs (9 atoms): from 11 s (162 k-points, light settings) to 14 s (48 k-points, spin-polarised) on 4 vCPUs (AMD EPYC), summing to 63 s.", "r²SCAN single point, 10 runs: from 7 s (9 atoms, 162 k-points, spin-polarised, light settings) to 18 s (18 atoms, 96 k-points, spin-polarised, light settings) on 16 vCPUs (AMD EPYC), summing to 1.9 min.", "r²SCAN relaxation, 2 runs (9 atoms): 16 s (200 k-points, 11 steps) and 22 s (480 k-points, 5 steps) on 16 vCPUs (AMD EPYC).", "r²SCAN single point with band energies (9 atoms, 225 k-points, bands at 347 k-points): 16 s on 16 vCPUs (AMD EPYC).", "Together these used 50 vCPU-minutes."]}}